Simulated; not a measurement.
{"step": "O2* → 2 O*", "covered_by": "(EtCp)*, 3 in the cell, or 1.9 a nm²", "abbreviations": {"EtCp": "ethylcyclopentadienyl, C7H9"}, "face": "Ru(0001)", "about": "Part of a network of reactions for the thermal atomic layer deposition of Ru on itself. The slab was cut from the crystal at rev-vdW-DF2's lattice (a = 2.711, c = 4.276 Å), and is 6.4 Å thick, with its lowest 50% of atoms held. In rev-vdW-DF2's tests of this slab with Cl, CO and an adatom, a finer k-mesh than the energies' moved an energy of adsorption by up to 0.01 eV (0.5%), a wider cell (where the site was the same) by 0.01 eV (0.6%), and more held layers by 0.07 eV (3.3%), where the percentages are of those energies' mean size.", "method": "Plane-wave PAW DFT in our DFT code. rev-vdW-DF2 made the structures and vibrations, from starts that learned potentials proposed, and r²SCAN+rVV10, optB88-vdW and RPBE are single points on those structures. optB88-vdW is close kin to rev-vdW-DF2, so their agreement shows little. RPBE has no dispersion, so it binds large fragments too weakly, to the slab and to each other. A star marks what is adsorbed. Energies are electronic, with no zero-point energy unless they say so. PET-MAD ran with D3 dispersion. The slab is Ru100, with its lowest 50 atoms held, in a cell of 1.59 nm² by 25 Å, with a dipole correction. Its k-mesh is 2×2 shifted for structures and 3×3 shifted for energies, which are extrapolated from a Gaussian smearing of 0.2 eV. Each energy had a search for lower electronic states. rev-vdW-DF2's also tested for a magnet, and the other methods have spin only where it found one. In a bond or a structure the slab's atoms are marked (s) and the layer's (l), and z is from the slab's highest atom under the layer alone. Atoms count as bonded within 1.22 times the sum of their covalent radii plus 0.1 Å, and hollows of different stacking aren't told apart. Wavenumbers are with the slab held still, so by the reduced mass the stretch of a bond to one of its atoms is too low, by up to about half where that atom is much the lighter. The layer is held still too, so the stretch of a heavy atom's bond to one of its light atoms can be several times too low. The layer's copies are spectators, and whatever the equation names is added to them. Every structure has that same count, which stay whole on the slab but are arranged anew, and its energy is taken against the layer alone, as its own search arranged it, which needn't be the lowest way. What is added can squeeze the spectators into the rest of a small cell, which can cost more than on a wide face at this coverage. Only a metal atom that is added, bare or in a complex, may bond to spectators, and not if one of its ligands is their like. Any other bond to one counts as another species, and so as another step. Whether such a layer would form, or last at a process's temperature, isn't tested here. Each reactant and product is at its lowest found, in a cell of its own with the whole layer. But O2* was sought by landing the free molecule, so a lower form may lie behind a barrier. A path may pass through such a form, and the values still count from the given one.", "the_layer_alone_in_rev-vdW-DF2": {"copies_by_their_bonds": {"C to 1 Ru (×4); C to 2 Ru": 2, "C to 1 Ru (×5)": 1}}, "search": "The learned potential PET-MAD began 18 scans and 40 guesses with the bonds half made, tried tops in 112 further arrangements of the spectators, and refined the lowest. DFT tried 3 of its lowest paths, and a lower one may exist. Moves between sites, of the spectators too, are taken to be faster than the step.", "known_errors": ["Against 15 barriers of small molecules on Ru, Rh, Ir and NiAl, derived from measurements (three are those of functionals that match molecular beams, one of them RPBE), the mean absolute error was 0.41 eV (46% of the mean size) in rev-vdW-DF2, 0.50 (55%) in r²SCAN+rVV10, 0.35 (39%) in optB88-vdW and 0.16 (18%) in RPBE. On average rev-vdW-DF2 put the 7 from the gas 0.56 eV (77%) too low, the 5 splittings on the surface 0.29 eV (31%) too low and the 3 recombinations 0.28 eV (22%) too high. In rev-vdW-DF2, 29 differences between them of over 0.2 eV (0.87 on average) were 58% off, and 86% had the right sign. So rev-vdW-DF2 missed our pass mark (0.2 eV and 25%, with differences under 50% off and 85% right in sign). RPBE met it. Trends between faces are barely tested. No measured case had a halogen, a precursor or a large ligand, or was on Mo or a silicide.", "That check is of clean faces. Among spectators only two values were checked, water's binding among O on Ru and CO's barrier to burning among O on Rh (with 0.44 of a layer, against the measured 0.5), and the mean absolute error was 0.18 eV (20% of the mean size) in rev-vdW-DF2, 0.33 (37%) in r²SCAN+rVV10, 0.18 (21%) in optB88-vdW and 0.27 (30%) in RPBE. These are too few for a pass.", "A lower arrangement may exist. A fragment that is no step's reactant has seldom had such a start.", "Of 161 random states and tops on covered faces, a search twice as long from another seed found one lower by over 0.1 eV for 29 (18%), by 1.12 eV at most, and only a higher one for 25. It found one for 1 of the 2 that had none.", "In 14 random cases with no spin in the narrower cells, VASP's r²SCAN+rVV10 gave the saddles' heights over their two ends within 0.008 eV of this program's on average (1.0% of their mean size), and 0.04 eV at worst."], "outcome": "On the lowest proposed path DFT found no saddle, and its start relaxed straight to the products. The top is no stationary point: DFT relaxed it with its reacting coordinates held where PET-MAD's path was highest, and with springs on any other bond within the adsorbate that was about to part.", "top_above_the_reactants_eV": {"covered": {"rev-vdW-DF2": -0.02, "r²SCAN+rVV10": 0.03, "optB88-vdW": -0.05, "RPBE": 0.34, "range": "0.39 eV, 355% of their mean size (0.08 eV without RPBE)"}}, "top_above_the_free_molecule_eV": {"covered": {"rev-vdW-DF2": -2.57, "r²SCAN+rVV10": -2.52, "optB88-vdW": -2.65, "RPBE": -1.22, "range": "1.43 eV, 64% of their mean size (0.13 eV without RPBE)", "signs": "agree"}}, "top_above_the_products_eV": {"covered": {"rev-vdW-DF2": 3.33, "r²SCAN+rVV10": 3.66, "optB88-vdW": 3.34, "RPBE": 3.01, "range": "0.65 eV, 19% of their mean size (0.33 eV without RPBE)"}}, "reaction_energy_eV": {"covered": {"rev-vdW-DF2": -3.35, "r²SCAN+rVV10": -3.63, "optB88-vdW": -3.39, "RPBE": -2.66, "range": "0.97 eV, 30% of their mean size (0.28 eV without RPBE)", "signs": "agree"}}, "rates": {"about": "By transition-state theory, at kT/h over the highest in free energy of the top and the two sides, with no tunnelling, diffusion or count of equivalent paths. Where two fragments meet, a constant is per site, and is to be multiplied by both coverages. The adsorbate's atoms vibrate harmonically on a rigid slab, with imaginary modes and those under 50 cm⁻¹ raised to that, which understates the entropy of what is loosely bound. They leave out the layer's own vibrations and the entropy of its arrangements.", "°C": [200, 300, 400], "forward": {"rev-vdW-DF2_zero_point_change_to_the_top_eV": -0.03, "rev-vdW-DF2_prefactor_over_the_top_at_300_°C_per_s": "1.3e+13", "log10_rate_constant_per_s": {"rev-vdW-DF2": [13.0, 13.1, 13.1], "r²SCAN+rVV10": [13.0, 13.1, 13.1], "optB88-vdW": [13.0, 13.1, 13.1], "RPBE": [9.7, 10.3, 10.8], "range": [3.3, 2.8, 2.3], "range_without_RPBE": [0.0, 0.0, 0.0]}}, "backward": {"rev-vdW-DF2_zero_point_change_to_the_top_eV": -0.05, "rev-vdW-DF2_prefactor_over_the_top_at_300_°C_per_s": "3.9e+13", "log10_rate_constant_per_s": {"rev-vdW-DF2": [-22.0, -15.7, -11.2], "r²SCAN+rVV10": [-24.9, -18.1, -13.4], "optB88-vdW": [-22.4, -16.0, -11.5], "RPBE": [-17.9, -12.4, -8.5], "range": [7.0, 5.7, 4.9], "range_without_RPBE": [2.9, 2.4, 2.2]}}, "from_the_gas": {"about": "Of an ideal gas that is trapped at every collision, and then either leaves or takes this step, on 15 sites a nm². It assumes a free way to where the path begins, which may be a ready hole in the layer, so the real chance may be orders of magnitude lower.", "collisions_per_site_and_s_at_10_Pa": [14000.0, 13000.0, 12000.0], "log10_chance_per_collision_if_the_way_in_is_free": {"rev-vdW-DF2": [0.0, 0.0, 0.0], "r²SCAN+rVV10": [0.0, 0.0, 0.0], "optB88-vdW": [0.0, 0.0, 0.0], "RPBE": [0.0, 0.0, 0.0], "range": [0.0, 0.0, 0.0], "range_without_RPBE": [0.0, 0.0, 0.0]}}}, "in_rev-vdW-DF2": {"apart": {"O2*": "O to 1 Ru; O to 2 Ru", "O*": "O to 3 Ru"}, "along_the_path": {"top": {"eV_against_the_top_on_the_structures_mesh": 0.0, "parting_O1–O2_Å": 1.67, "bonded": "O to 1 Ru; O to 2 Ru"}, "after": {"eV_against_the_top_on_the_structures_mesh": -2.87, "parting_O1–O2_Å": 4.14, "bonded": "O to 3 Ru (×2)"}}, "at_the_top": {"bonds_to_the_slab_Å": {"O1–Ru(s)": [1.88], "O2–Ru(s)": [2.05, 2.08]}, "bader_charge_e": -1.13, "bader_charges_e": {"O1": -0.54, "O2": -0.58}, "work_function_eV": {"the_layer_alone": 3.76, "with_it": 3.78}, "wavenumbers_cm-1": "488i 87 225 237 443 538", "to_the_nearest_spectators_Å": ["O1–H(l) 2.43", "O1–H(l) 2.54", "O2–H(l) 2.56"], "structure_Å": "O1 0.00 0.00 1.73; O2 -0.14 -1.64 1.50; Ru(s) -0.11 0.63 -0.03; Ru(s) -1.44 -1.75 -0.08; Ru(s) 1.19 -1.79 -0.09; H(l) -1.54 1.73 2.44; H(l) 2.38 0.84 2.01; H(l) -2.12 -2.62 2.80"}}, "notes": ["On the clean face's lowest proposed path DFT found no saddle, as it only falls towards the products, so there is no top to compare.", "Some of the clean face's values are from a cell of another width.", "Where a top lies below the reactants or the products, the barrier is only the rise to the higher of those."], "doubts": ["The barrier to getting through the layer from the gas has no estimate here, and may be what limits this step.", "Some of these results are doubtful; see the notes after them."], "notes_on_the_results": {"doubts": ["In rev-vdW-DF2 3 of 4 starts of O2* didn't stay as they were. The lowest of those became 2 O*, 2.89 eV below the given state, which may be short-lived."]}, "run_times": ["a search for a fragment's layers with the learned potential PET-MAD (244 atoms): 4,527 s on 16 vCPUs (AMD EPYC).", "anneals by molecular dynamics, and relaxations with a learned potential, and not DFT (148 atoms): 138 s on one shared H100.", "relaxations with a learned potential, and not DFT (148 atoms): 2 s on one shared H100.", "rev-vdW-DF2 relaxation of a slab in our DFT code, 4 runs (148 atoms): 525 to 856 s each on 16 vCPUs (AMD EPYC).", "rev-vdW-DF2 single point on a slab in our DFT code, with a search for lower electronic states, 4 runs (148 to 150 atoms): 71 to 1,072 s each on 16 vCPUs (AMD EPYC).", "a search for a fragment's poses with the learned potential PET-MAD (102 atoms): 189 s on 16 vCPUs (AMD EPYC).", "a search for a step's saddles with the learned potential PET-MAD, 2 runs (102 to 150 atoms): 743 to 3,156 s each on 16 vCPUs (AMD EPYC).", "a search for a fragment's poses among spectators with the learned potential PET-MAD (150 atoms): 380 s on 16 vCPUs (AMD EPYC).", "rev-vdW-DF2 search for a saddle and its ends in our DFT code, with the learned potential PET-MAD choosing the steps (150 atoms): 4,405 s on 16 vCPUs (AMD EPYC).", "r²SCAN+rVV10 single point on a slab in our DFT code, with a search for lower electronic states, 2 runs (148 to 150 atoms): 371 to 477 s each on 16 vCPUs (AMD EPYC).", "optB88-vdW single point on a slab in our DFT code, with a search for lower electronic states, 2 runs (148 to 150 atoms): 160 to 247 s each on 16 vCPUs (AMD EPYC, Intel Xeon).", "RPBE single point on a slab in our DFT code, with a search for lower electronic states, 2 runs (148 to 150 atoms): 97 to 99 s each on 16 vCPUs (AMD EPYC).", "rev-vdW-DF2 force constants of an adsorbate by finite differences in our DFT code (150 atoms): 458 s on 16 vCPUs (AMD EPYC)."]}